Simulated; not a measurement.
{"formula": "Sr2SiS4", "space_group": "Ama2", "property": "effective masses", "method": {"name": "r²SCAN+rVV10 without spin–orbit coupling or phonons, as the bare bands' conductivity masses, averaged over each edge's carriers at 300 K", "program": "The DFT code and BoltzTraP2 26.3.1", "known_error": "In our tests against HSE06 with spin–orbit coupling, r²SCAN's mean masses were 8% off for the electrons of 12 semiconductors and 13% off for the holes of nine, which were mostly too light."}, "notes": ["A carrier's mass is the harmonic mean over directions.", "The distance to the next band is the least at one k-point, among the states within 0.1 eV of the edge.", "Coordinates of k are in the reciprocal axes of the conventional cell.", "The remaining notes are on the crystal's structure and ground state.", "The gap in r²SCAN+rVV10 is typically 20 to 30% too narrow, by our tests."], "caution": "The crystal's structure or ground state is in some doubt; see the notes after the results.", "values": {"electron_mass_mₑ": 1.1, "electron_masses_by_direction_mₑ": {"along b": 0.85, "along c": 1.1, "along a": 1.5}, "electron_density_of_states_mass_mₑ": 3.0, "effective_density_of_conduction_states_at_300_K_per_cm3": 1.3e+20, "conduction_bottom_at": "near k = (0.32, 0, 0)", "distance_to_the_next_conduction_band_eV": 0.0, "hole_mass_mₑ": 1.8, "hole_masses_by_direction_mₑ": {"along a": 1.5, "along b": 1.6, "along c": 2.3}, "hole_density_of_states_mass_mₑ": 1.8, "effective_density_of_valence_states_at_300_K_per_cm3": 5.9e+19, "valence_top_at": "zone-boundary point k = (0, 1, 0)", "distance_to_the_next_valence_band_eV": 0.06}, "structure": {"cell": {"a": 9.711, "b": 10.107, "c": 7.089}, "sites": [["Sr", "4a", 0, 0, 0], ["Sr", "4b", 0.25, 0.1861, 0.447], ["Si", "4b", 0.25, 0.2749, 0.9617], ["S", "4b", 0.25, 0.0878, 0.8215], ["S", "4b", 0.25, 0.4232, 0.745], ["S", "8c", 0.0697, 0.2848, 0.1326]], "relaxed_in": "r²SCAN+rVV10", "starting_structure": "a guess, made by putting other elements into another crystal's structure, and relaxing or resizing it with learned potentials"}, "ground_state": {"method": "r²SCAN+rVV10", "program": "dft", "energy_above_hull_meV_per_atom": 26, "magnetic_order": "none"}, "notes_on_the_results": {"notes": ["The conduction band comes within 0.02 eV of its bottom at the zone-boundary point k = (0, 1, 0) too.", "The remaining notes are on the crystal's structure and ground state.", "The crystal lies 26 meV per atom above another structure of this formula, one from the Materials Project in space group P2_1/m."]}, "run_times": {"this_property": ["r²SCAN+rVV10 single point with band energies, 6 runs (14 atoms, 32 k-points): from 7 s (bands at 32 k-points) to 28 s (bands at 320 k-points) on 16 vCPUs, summing to 91 s.", "r²SCAN+rVV10 single point with band energies (14 atoms, 32 k-points, bands at 1 k-point): 12 s on 4 vCPUs (Intel Xeon).", "BoltzTraP2, band interpolation and Boltzmann transport (14 atoms, 7 bands, 527 irreducible k-points): 12 s on 4 vCPUs (AMD EPYC).", "Together these used 26 vCPU-minutes."]}}